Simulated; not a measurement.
{"formula": "Rb3Cu3As2", "space_group": "R-3m", "property": "band gap", "method": {"name": "HSE06, without phonons or spin–orbit coupling, but for the values that name the coupling", "program": "dft", "known_error": "In our tests on 80 compounds of Cu or Ag, HSE06 missed the measured gap by 0.35 eV on average, and was usually too narrow."}, "notes": ["Coordinates of k are in the reciprocal axes of the conventional cell."], "structure": {"cell": {"a": 5.943, "c": 20.659}, "sites": [["Rb", "3a", 0, 0, 0], ["Rb", "6c", 0, 0, 0.4108], ["Cu", "9d", 0.5, 0, 0.5], ["As", "6c", 0, 0, 0.2429]], "relaxed_in": "r²SCAN+rVV10", "starting_structure": "a calculated one, made by putting other elements into a structure from the Materials Project or the Crystallography Open Database and relaxing it with the learned potential PET-OMat"}, "values": {"band_gap_eV": 2.09, "gap_type": "direct", "valence_top_at": "zone-boundary point k = (0, 0.5, 1)", "conduction_bottom_at": "zone-boundary point k = (0, 0.5, 1)", "least_direct_gap_eV": 2.09, "band_gap_with_spin_orbit_eV": 2.08}, "ground_state": {"method": "r²SCAN+rVV10", "program": "dft", "energy_above_hull_meV_per_atom": 0, "band_gap_eV": 1.59, "magnetic_order": "none"}, "notes_on_the_results": {"notes": ["The gap with spin–orbit coupling is HSE06's, less the 0.01 eV that the coupling takes from the gap in r²SCAN on this structure."]}, "run_times": {"this_property": ["HSE06 single point with band energies (8 atoms, 50 k-points, bands at 3 k-points): 34 s on 16 vCPUs (Intel Xeon).", "r²SCAN single point, 2 runs (8 atoms): 9 s (50 k-points) and 11 s (196 k-points) on 4 vCPUs (Intel Xeon).", "r²SCAN single point with band energies, 2 runs (8 atoms, 50 k-points): 15 s (bands at 36 k-points) and 18 s (bands at 49 k-points) on 4 vCPUs (Intel Xeon).", "r²SCAN+SOC single point with band energies (8 atoms, 50 k-points, with a search for the band edges over many further k-points): 11 s on 16 vCPUs (Intel Xeon).", "Together these used 16 vCPU-minutes.", "Of these, the runs added for a study of the band edges with spin–orbit coupling (methods run: r²SCAN, r²SCAN+SOC) used 6.5 vCPU-minutes.", "A calculation may also rest on runs that weren't added for it."]}}